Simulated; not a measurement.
{"formula": "VMoO5", "space_group": "P4/n", "property": "thermal expansion", "method": {"name": "the quasi-harmonic approximation to first order (Grüneisen's relation), by finite displacements in r²SCAN+U+rVV10", "program": "The DFT code for the forces and stresses, with our own scripts for the phonons and their sums", "known_error": "In our test of r²SCAN on 31 insulators without moments, mostly simple and all bonded in three dimensions, the mean coefficient near 300 K was typically 9% from the measured one, and nine in ten were within 20%, while the seven whose axes were compared, all uniaxial, were typically 1 × 10⁻⁶/K off along an axis and 4 at worst, which a crystal that expands more may exceed."}, "notes": ["The phonons are frozen waves at 2 special wavevectors, in supercells of up to 28 atoms, with the crystal pulled and pushed by up to 0.8%.", "The modes and the stiffness are kept as at 0 K, so above 300 K a real crystal's coefficient usually rises further than these do.", "The listed modes are at the volume of 0 K, and their Grüneisen parameters are for pressure from all sides. A single mode's is less sure than a group's, above all at a low frequency.", "Left out are defects, melting and other changes of phase, and any anharmonicity beyond the modes' shift with strain.", "The spins are held in their order of 0 K at every temperature, so the change of volume as that order is lost, as in Invar, is left out too, as is their heat capacity.", "Heat's excitation of an ion's low-lying d or f levels isn't calculated, so where such levels are unequally filled the axes can be far off.", "A mean coefficient is over the directions, and at one temperature unless a range is named. The bulk moduli are Reuss's bound. Those at 0 and 300 K are the static lattice's at those temperatures' volumes, so they have only the softening that comes from swelling. The modes are grouped by frequency, and their Grüneisen parameters are weighted by heat capacity. Those, the thermal pressures and any compliances are at the volume of 0 K with zero-point motion, and the mean coefficient is the thermal pressure over three times the modulus there.", "The remaining notes are on the crystal's structure and ground state.", "A real form can lie above another if it is made at high pressure or temperature. DFT can also misrank two forms, as r²SCAN puts rutile above anatase, and hcp Co above bcc.", "r²SCAN+U+rVV10 can choose the wrong magnetic order, or give one to a crystal that really has none.", "A U can give moments to a compound with one d electron that really has none, as it does the metal SrVO₃, and VO₂, whose ions really pair."], "caution": "Some of these results are doubtful; see the notes after them.", "values": {"mean_linear_expansion_at_300_K_1e-6_per_K": 20, "expansion_by_axis_at_300_K_1e-6_per_K": {"a": 0.4, "b": 0.4, "c": 60}, "thermal_pressure_by_axis_at_300_K_MPa_per_K": {"a": 1.4, "b": 1.4, "c": 2.0}, "compliances_at_0_K_per_TPa": {"S11 + S12": 10.6, "S13": -7.12, "S33": 39.7}, "mean_linear_expansion_by_temperature_1e-6_per_K": {"100 K": 12.4, "200 K": 18.4, "300 K": 20, "400 K": null, "500 K": null, "700 K": null, "1000 K": null, "1300 K": null}, "mean_linear_expansion_from_300_to_1000_K_1e-6_per_K": null, "fully_quasi_harmonic_expansion_at_300_K_1e-6_per_K": null, "mean_gruneisen_parameter_at_300_K": 0.81, "mean_frequency_by_third_of_the_modes_cm-1": {"lowest": 152, "middle": 316, "highest": 767}, "gruneisen_parameter_by_third_of_the_modes": {"lowest": 1.2, "middle": 0.6, "highest": 0.2}, "part_of_mean_expansion_by_third_of_the_modes_1e-6_per_K": {"lowest": 13.7, "middle": 5.6, "highest": 1.0}, "thermal_pressure_at_300_K_MPa_per_K": 1.9, "zero_point_swelling_percent_of_volume": 0.86, "volume_at_300_K_Å3_per_atom": 12.92, "density_at_300_K_g_per_cm3": 4.16, "static_bulk_modulus_GPa": 33, "bulk_modulus_at_0_K_GPa": 31, "bulk_modulus_at_300_K_GPa": 27, "heat_capacity_at_constant_pressure_at_300_K_J_per_K_mol_atoms": 18.3, "specific_heat_at_300_K_J_per_g_K": 0.564, "calculated_wavevectors": [{"at": "X", "percent_of_zone": 50.0, "modes_as_cm-1_and_gruneisen_parameter": [[73, 1.9], [73, 1.9], [78, -0.1], [78, -0.1], [141, 1.4], [141, 1.4], [152, 1.1], [152, 1.1], [188, 0.54], [188, 0.54], [222, 0.03], [222, 0.03], [242, 1.41], [242, 1.41], [253, 0.66], [253, 0.66], [271, 1.16], [271, 1.16], [288, 0.38], [288, 0.38], [308, 0.09], [308, 0.09], [342, 0.46], [342, 0.46], [364, 0.41], [364, 0.41], [384, 0.7], [384, 0.7], [415, 0.43], [415, 0.43], [452, 0.35], [452, 0.35], [820, 0.03], [820, 0.03], [829, 0.1], [829, 0.1], [929, -0.53], [929, -0.53], [952, 0.03], [952, 0.03], [962, -0.14], [962, -0.14]]}, {"at": "R", "percent_of_zone": 50.0, "modes_as_cm-1_and_gruneisen_parameter": [[78, 2.6], [78, 2.6], [89, 2.7], [89, 2.7], [119, 2.5], [119, 2.5], [131, 1.0], [131, 1.0], [181, 0.54], [181, 0.54], [203, 0.81], [203, 0.81], [230, 0.64], [230, 0.64], [260, 0.51], [260, 0.51], [271, 1.06], [271, 1.06], [281, 0.99], [281, 0.99], [309, 0.27], [309, 0.27], [346, 0.36], [346, 0.36], [360, 0.5], [360, 0.5], [381, 0.59], [381, 0.59], [416, 0.61], [416, 0.61], [444, 0.44], [444, 0.44], [817, 0.0], [817, 0.0], [826, 0.06], [826, 0.06], [890, -0.09], [890, -0.09], [953, 0.01], [953, 0.01], [1031, -0.11], [1031, -0.11]]}]}, "measured": ["Measured: volume 13.30 Å³/atom (diffraction)."], "structure": {"origin_choice": 2, "cell": {"a": 6.552, "c": 4.127}, "sites": [["V", "2c", 0.25, 0.25, 0.3434], ["Mo", "2a", 0.25, 0.75, 0], ["O", "2c", 0.25, 0.25, 0.7325], ["O", "8g", 0.0367, 0.6911, 0.7563]], "relaxed_in": "r²SCAN+U+rVV10 (U = 1 eV on V and 2.7 eV on Mo)", "starting_structure": "a measured one from the Crystallography Open Database"}, "ground_state": {"method": "r²SCAN+U+rVV10", "program": "dft", "energy_above_hull_meV_per_atom": 21, "magnetic_order": "antiferromagnetic"}, "notes_on_the_results": {"notes": ["As a check, another set that samples the zone more coarsely (2 special wavevectors, in supercells of up to 28 atoms) gives a mean coefficient of 20.1 × 10⁻⁶/K and a mean Grüneisen parameter of 0.80, both at 300 K. Along an axis the two sets' coefficients differ by up to 3.6 × 10⁻⁶/K. Both sets were chosen from the lattice alone, since none of the learned potentials could guide the choice.", "By 400 K its length along an axis has changed by over 1.7%, beyond which this first-order theory isn't trusted. At face value, and if the crystal stays solid, its mean coefficients in 10⁻⁶/K are 21.0 at 400 K, 21.4 at 500 K, 21.7 at 700 K, 21.8 at 1000 K, 21.9 at 1300 K and an average of 21.5 from 300 to 1000 K, none of which is counted as a result.", "The full quasi-harmonic approximation, which lets the crystal soften as it swells, gives 25.9 × 10⁻⁶/K, which differs by over 15%, and so isn't counted as a result. In our test on alkali halides it was 30 to 60% above measurement in PBEsol, and 10 to 25% in r²SCAN, while the first-order value was within 10% in both. Here the full approximation takes each frequency as a straight line in the strain. In our test on seven cubic crystals, a fifth to a third of its rise over the first-order value came from that simplification.", "In the coarser set of wavevectors, the Grüneisen parameters of the groups of modes differ by up to 0.13, and their mean frequencies by up to 5%.", "Modes with a negative Grüneisen parameter cancel 1% of what the rest adds to the mean coefficient. In the coarser set that share is 2%.", "In DFT the crystal has no imaginary mode at the wavevectors that were calculated for these numbers, at the volume that it has at rest. But in the learned potential PET-OMat, which relaxes the structure in place of DFT, the crystal doesn't keep its structure. None of the distortions that DFT tried, which a separate search in learned potentials chose and which were frozen in with nothing relaxed, lowers its energy by as much as 0.3 meV per atom. If it has a very soft mode after all, so few wavevectors miss what that adds.", "A separate calculation of its harmonic spectrum, by frozen waves, found no imaginary mode at its own wavevectors.", "The remaining notes are on the crystal's structure and ground state.", "The crystal lies 21 meV per atom above another structure of this formula, one from our own calculations in space group P4/n too but with its atoms arranged differently."]}, "run_times": {"this_property": ["The learned potential PET-OMat, relaxation (14 atoms): 17 s on 4 vCPUs (AMD EPYC).", "The learned potential PET-OMat, search for soft phonons and shears in small supercells, with nothing relaxed (14-atom unit cell, 6 irreducible q-points): 45 s on 4 vCPUs (AMD EPYC).", "The learned potential PET-MAD, search for soft phonons and shears in small supercells, with nothing relaxed (14-atom unit cell, 6 irreducible q-points): 61 s on 4 vCPUs (AMD EPYC).", "r²SCAN+U+rVV10 single point, 159 runs (spin-polarised): from 8 s (14 atoms, 128 k-points) to 3.3 min (28 atoms, 64 k-points) on 16 vCPUs (Intel Xeon), summing to 2.4 h.", "r²SCAN+U+rVV10 single point, 4 runs (14 atoms, 128 k-points, spin-polarised): 30 to 33 s each on 4 vCPUs (Intel Xeon), summing to 2.1 min.", "r²SCAN+U+rVV10 single point (14 atoms, 128 k-points, spin-polarised): 33 s on 4 vCPUs (AMD EPYC).", "Together these used 38 vCPU-hours."]}}